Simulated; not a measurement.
{"formula": "Nb4Mo2Sn3C3", "space_group": "C2/c", "property": "orbital make-up of the electronic states", "method": {"name": "r²SCAN, with Löwdin's projections of the states", "program": "our DFT code", "known_error": "In our tests on 61 crystals, our DFT code and VASP agreed within 0.05 eV on a centre and 1 point on a share nine times in ten, but another choice of orbitals often changes a share by 10 to 60% of itself, and typically moves a centre by 0.1 eV, or by 0.3 for an early metal's d and 0.7 for a metal's p."}, "notes": ["Our DFT code projects the states on free atoms' orbitals, made orthogonal by Löwdin's method, and our own script averages over energy, so counts and shares are approximate.", "A shell's centre is the mean energy of the middle 80% of its filled states, over all its element's atoms, and its marks are the means around their 10% and 90% points. Its count includes its share of the bonds, so a formally empty shell has one too.", "Energies are from the Fermi level, and states are counted down to −17 eV. A shell may have gaps between its marks, so its centre is a mean and needn't be a level. Weight in a distant band can pull a mark far out, and the centre too.", "Densities of states are of both spins, and are converged to about 5%, except beside narrow peaks and in dips. Those at the Fermi level are averaged over about 0.1 eV, so beside a steep edge they take in its tail.", "The rest of the states lies in shells that aren't named, such as most elements' outer s, or in no orbital, as between the atoms. Most metals' empty p shells aren't projected on, so their neighbours' counts and shares take in part of that weight.", "These states are calculated without spin–orbit coupling, which would split Sn 5p.", "The remaining notes are on the crystal's structure and ground state.", "r²SCAN puts grey tin, the reference for Sn, about 0.1 eV per atom too far below white tin, the metal (against the real difference in Mehl et al., arXiv:2010.07168). So a metal's formation energy can be about 0.1 eV too high for each Sn atom, as our fit to measured intermetallics also finds, with a wide scatter. That changes its energy above the hull only where elemental Sn is a competing phase."], "values": {"filled_shells": {"Nb 4d": {"electrons_per_atom": 4.2, "centre_eV": -3.41, "lower_mark_eV": null, "upper_mark_eV": -0.6}, "Mo 4d": {"electrons_per_atom": 5.2, "centre_eV": -3.27, "lower_mark_eV": -7.4, "upper_mark_eV": -0.6}, "Sn 5s": {"electrons_per_atom": 1.4, "centre_eV": -8.09, "lower_mark_eV": -10.7, "upper_mark_eV": -3.7}, "Sn 5p": {"electrons_per_atom": 2.7, "centre_eV": -3.81, "lower_mark_eV": null, "upper_mark_eV": -1.3}, "C 2p": {"electrons_per_atom": 3.1, "centre_eV": -5.02, "lower_mark_eV": -6.3, "upper_mark_eV": -3.3}}, "states_at_the_fermi_level_per_eV_per_atom": 0.54, "mean_states_per_eV_per_atom_in_ranges_from_the_fermi_level": {"−1.5 to 0 eV": 0.48, "−0.3 to 0 eV": 0.51, "0 to 0.3 eV": 0.64, "0 to 1.5 eV": 0.63}, "shares_at_the_fermi_level_percent": {"Nb 4d": 49, "Mo 4d": 31, "Sn 5p": 11, "C 2p": 4, "Sn 5s": 2, "the rest": 3}, "states_at_the_fermi_level_per_eV_per_atom_of_its_element": {"Nb 4d": 0.8, "Mo 4d": 0.99, "Sn 5s": 0.038, "Sn 5p": 0.23, "C 2p": 0.096}}, "structure": {"cell": {"a": 9.73, "b": 5.616, "c": 13.989, "beta": 103.43}, "sites": [["Nb", "8f", 0.1113, 0.0854, 0.084], ["Nb", "8f", 0.2228, 0.0819, 0.4158], ["Mo", "8f", 0.0561, 0.4177, 0.922], ["Sn", "4e", 0, 0.9019, 0.25], ["Sn", "8f", 0.1597, 0.4236, 0.2504], ["C", "4c", 0.25, 0.25, 0], ["C", "8f", 0.0839, 0.2498, 0.4999]], "relaxed_in": "r²SCAN", "starting_structure": "a calculated one from the Open Quantum Materials Database"}, "ground_state": {"method": "r²SCAN", "program": "our DFT code", "energy_above_hull_meV_per_atom": 88, "magnetic_order": "none"}, "notes_on_the_results": {"notes": ["Part of Nb 4d lies far down, among the s bands, which pull its lower mark down to −8.1 eV, so that isn't given as a value.", "Part of Sn 5p lies far down, among the s bands, which pull its lower mark down to −8.2 eV, so that isn't given as a value.", "Within 1.5 eV of the Fermi level the density of states, per eV and atom and averaged over about 0.1 eV, is highest (0.74) at the upper end of that range. Within 1.5 eV of the Fermi level it is lowest (0.34) at the lower end of that range."]}, "run_times": {"this_property": ["Our DFT code, r²SCAN single point with density of states (24 atoms, 8×8×8 k-mesh, 14×14×14 k-mesh for the density of states): 3.6 min on 16 vCPUs (AMD EPYC)."]}}